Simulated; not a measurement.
{"film": "amorphous InGaZnO₄ (cooled at 270 K/ps)", "defect": "one added H", "method": "Plane-wave PAW DFT in VASP 6.6.1, with the potentials In_d, Ga_d_GW, Zn, O and H, at 450 eV, in a periodic amorphous cell of about 72 metal atoms, made self-consistent at the one k-point (¼, ¼, ¼). Each run begins with a rough one in PBEsol, which in a charged cell gives a BRMIX warning, as it starts from neutral atoms. Every run is a single point at a structure that r²SCAN relaxed in our DFT code, in a cell that a learned potential had quenched. A defect's structure is a minimum from a search about one site. It needn't be the lowest there, nor its charge the stable one. The cell has one defect for about 100 O, and a uniform background cancels any charge. Its O are matched to the perfect film's by the least movement, which also names any vacant site, and a distance from the defect is from the nearest of that site and its H. r²SCAN and LAK are meta-GGAs, and HSE06 is a screened hybrid. A shift is a core electron's binding energy, as XPS sees it, less its element's mean in the perfect cell. An initial-state shift has no hole, and is that of the depth of r²SCAN's 1s level, for the metals too. A shift with the hole comes from the cost in total energy of taking an electron from one atom's O 1s, In 3d, Ga 2p or Zn 2p shell and out of the cell, while the valence electrons relax, without spin, and the atoms and the other core electrons are held. That cost less the 1s level's depth is set against its mean over eight O, or two atoms of that metal, drawn at random from the perfect cell, and the difference is added to the initial-state shift. A defect's cell is aligned with the perfect one on the levels of the half of the atoms that lie furthest from the defect. The atoms described are any hydroxyl's O, the nearest metal to any H on metal and, where electrons are trapped, the nearby metal or pair of metals whose spheres gain most s electrons in r²SCAN. Beside an H, those must also match the metals that hold the electrons in our DFT code. If that leaves no O or no metal, the most changed one is added, which is that within 4 Å whose 1s level the defect moves most, up or down. In, Ga and Zn count as bonded to O within 2.65, 2.35 and 2.5 Å, and to H within 2.45, 2.2 and 2.25, and H to O within 1.3.", "film's_making": "The film is modelled by 8 cubic, periodic and stoichiometric cells of 168 atoms, with no surface and no hydrogen of their own. A learned potential cooled each from a melt, at 270 K/ps from 1,900 to 700 K, at no pressure. r²SCAN relaxed the cells to zero pressure, though a cube keeps a shear stress of about 1 GPa, and aged them: it put a vacancy (neutral, and +2) or a proton at each O, or a hydride beside each metal atom, relaxed, undid that and relaxed again, and kept any form that was over 0.04 eV lower with no O–O or metal–metal bond. A wider search can still find lower ones. A sputtered or ALD film isn't made so, and its structure may differ.", "known_errors": "An initial-state shift can have the wrong sign beside a defect: in our first 450 or so defects, r²SCAN's hole added 0.4 to 1.0 eV at a hydroxyl, and took 0.3 to 1.0 eV from a metal with trapped electrons, 0.2 ± 0.1 from a hydride's metal and 0.1 ± 0.2 from an O beside a vacancy. Beside a charged defect that was alone, with no free carriers, the shifts would be roughly 0.2 eV higher for each positive charge and lower for each negative one, which can be 100% of them, and that isn't added. The few drawn atoms leave the zero of the shifts with a hole unsure by about 0.04 eV, or 8% of a shift of 0.5 eV. In five defects' cells, a cutoff of 600 eV or four k-points moved r²SCAN's shifts by at most 0.01 eV, or 2% of their mean size. Between gases, such shifts were within about 5% of those of PySCF with all electrons, though each metal had only two or three gases. No larger cell was tried, and no second code has repeated a film.", "lab_check": "Against hydroxyls' measured O 1s shifts in eight crystalline hydroxides and oxyhydroxides, r²SCAN's were 14% (0.16 eV) off on average, mostly too small, which passes our bar of 25%. LAK's and HSE06's were 12% off. In amorphous InGaZnO₄, ZnGa₂O₄ and ZnAl₂O₄, seven separations of O 1s from a metal's line, less the same in that metal's own oxide, were 92% (0.23 eV) off in r²SCAN, which misses that bar, though the sources themselves scatter by 0.1 to 0.3 eV. The shifts of metal–metal bonds in GaSe and InSe had the right sign and were 33% too small, but are too few for a test. No shift at a vacancy or a hydride was checked.", "series": "XPS shifts: added H atoms in amorphous InGaZnO₄ (cooled at 270 K/ps)", "cell": {"name": "cell 8, site 107", "atoms_with_no_defect": "In24 Ga24 Zn24 O96", "side_Å": 12.96, "film's_density_g/cm³": 5.75}, "charge": "+1", "hydrogen_is": "a hydroxyl", "atoms_within_4_Å_of_the_defect_or_described_below,_by_their_numbers_in_this_cell,_xyz_in_Å": "H 168: 0.00 0.00 0.00; O 102: 0.11 -0.97 -0.10; O 107: 0.24 1.57 0.65; Ga 36: 1.79 -1.23 -0.83; O 90: -1.79 -0.46 1.66; Zn 69: -2.05 1.28 0.75; Zn 60: 0.06 0.71 2.47; Ga 34: -1.07 -2.16 0.99; O 127: 2.00 0.44 -1.65; Zn 56: 2.02 1.88 -0.30; Ga 24: 1.04 1.01 -3.12; O 128: 0.21 -3.45 0.35; O 141: -0.48 2.03 -2.78; O 153: -1.34 2.24 2.41; Ga 46: -0.12 3.27 1.41; O 106: 3.16 -1.62 0.32; O 77: -2.45 -0.74 -2.52; O 134: -2.49 -2.78 -0.11; O 88: 0.60 -0.69 3.62; O 116: -3.45 1.38 -0.48; O 146: 3.26 1.59 1.09; Zn 51: -0.42 3.47 -1.55; O 166: 1.99 -2.41 -2.26; O 119: 0.32 -0.59 -3.88", "about_this_form": ["The film doesn't go back once this defect is undone, so its changes include a lasting rearrangement."], "atoms": [{"line": "O 1s of atom 102", "is": "a hydroxyl's O", "neighbours_(and_how_many_O_each_metal_has)": "Ga at 1.85 Å (4 O), Ga at 1.99 Å (5 O); H at 0.982 Å", "from_the_defect_Å": 0.98, "in_the_perfect_film": "Ga at 1.82 Å (4 O), Ga at 1.94 Å (5 O), Zn at 1.99 Å (4 O)", "moved_from_there_Å": 0.42, "initial-state_shift_in_r²SCAN_eV": 0.69, "of_which_the_change_from_the_perfect_film_eV": 1.08, "shift_with_the_hole_eV": {"r²SCAN": 1.65, "LAK": 1.73, "HSE06": 1.65}}, {"line": "Zn 2p of atom 69", "is": "the most changed metal within 4 Å", "neighbours": "O at 1.87, 1.98, 2.04 and 2.31 Å; nearest metal Zn at 2.77 Å", "from_the_defect_Å": 2.53, "in_the_perfect_film": "O at 1.96, 1.99, 2.08 and 2.10 Å; nearest metal Zn at 2.83 Å", "moved_from_there_Å": 1.32, "initial-state_shift_in_r²SCAN_eV": 0.53, "of_which_the_change_from_the_perfect_film_eV": 0.43, "shift_with_the_hole_eV": {"r²SCAN": 0.51, "LAK": 0.5, "HSE06": 0.54}}], "other_atoms_within_4_Å": {"columns": "the atom (and its neighbours), its distance from the defect in Å, its initial-state shift in r²SCAN, and the change in that from the perfect film, in eV", "rows": ["O 107 (GaZn3) 1.71 0.03 0.11", "Ga 36 (4 O) 2.32 0.34 0.27", "O 90 (Ga2Zn2) 2.48 0.12 0.07", "Zn 60 (5 O, was 4 O) 2.57 0.21 0.37", "Ga 34 (5 O) 2.60 -0.22 0.22", "O 127 (Ga2Zn) 2.63 0.14 0.21", "Zn 56 (4 O) 2.78 -0.54 0.18", "Ga 24 (4 O) 3.44 0.03 0.05", "O 128 (InGaZn) 3.47 -0.78 -0.04", "O 141 (GaZn2) 3.47 0.14 -0.02", "O 153 (InGaZn2, was InGaZn) 3.56 0.05 0.67", "Ga 46 (4 O) 3.56 0.13 0.41", "O 106 (InGa2) 3.56 0.30 0.04", "O 77 (InGaZn) 3.59 -0.10 -0.04", "O 134 (InGa2Zn) 3.73 -0.30 0.04", "O 88 (In2GaZn) 3.73 -0.15 0.02", "O 116 (In2Zn) 3.75 0.21 0.07", "O 146 (In2Zn) 3.78 -0.39 0.01", "Zn 51 (4 O) 3.82 0.12 0.14", "O 166 (Ga2Zn2) 3.85 0.94 0.12", "O 119 (GaZn3) 3.94 0.29 0.03"]}, "initial-state_shifts_in_r²SCAN_of_the_cell's_95_O_other_than_a_hydroxyl's": {"mean_change_from_the_perfect_film_of_the_14_within_4_Å_eV": 0.09, "greatest_eV": {"here": 0.94, "at_the_same_sites_in_the_perfect_film": 0.92}, "number_over_+0.8_eV": {"here": 6, "at_the_same_sites_in_the_perfect_film": 5}}, "rough_addition_to_the_shifts_beside_the_defect_if_it_were_alone,_with_no_background_or_free_carriers,_as_a_point_charge_in_the_film's_calculated_static_permittivity_eV": 0.21, "mean_seconds_for_one_hole_on_16_vCPUs,_with_the_last_two_starting_from_r²SCAN's_orbitals": {"the start in PBEsol": 248, "r²SCAN": 409, "LAK": 426, "HSE06": 2784}, "run_times": ["r²SCAN ground state, with core levels and field gradients, in VASP, 2 runs (168 to 169 atoms): 741 to 765 s each on 16 vCPUs (AMD EPYC, Intel Xeon).", "single points with a core hole in r²SCAN, then LAK, then HSE06, in VASP, 2 runs (169 atoms): 2,662 to 5,077 s each on 16 vCPUs (AMD EPYC).", "LAK ground state, with core levels and field gradients, in VASP (169 atoms): 854 s on 16 vCPUs (AMD EPYC).", "HSE06 ground state, with core levels and field gradients, in VASP (169 atoms): 4,531 s on 16 vCPUs (AMD EPYC)."]}